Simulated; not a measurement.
{"material": "PdSn on GaAs(001)", "family": "metallic compounds on III–V and II–VI semiconductors", "design": {"semiconductor": "GaAs", "face": "(001)", "contact": "PdSn"}, "name": "PdSn on GaAs(001)", "semiconductor": "GaAs", "semiconductor_face": "(001)", "contact": "PdSn", "contact_structure": "relaxed from COD 9008938", "contact_space_group": "Pnma", "spin": "none, so any magnetic order is left out", "terminating_element": null, "segregated_element": null, "method": "Periodic cells of alternating semiconductor and contact, each with two interfaces and its own orientation of the contact, which takes the strain. The learned potential PET-MAD chose each cell's endings and arrangement. Our DFT code then relaxed all but the semiconductor's middle in r²SCAN (PAW, 480 eV). A barrier joins r²SCAN's Fermi level to the bulk's HSE06 band edges through the electrostatic potential in that middle, with spin–orbit coupling in the valence edge. It and the interface energy are means of the cell's two interfaces. The interface energy is against the bulk semiconductor and the strained contact, whose strain energy is the learned potential's, at the chemical potentials given, which are in the middle of any range that is left free, and against the pure element for any added atoms. That with no reservoir has each cell at the potentials that favour it least, of those that the two crystals allow. A relaxation has settled once its forces are under 0.12 eV/Å and the next step promises under 0.03 eV, or once they are under 0.35 eV/Å and two steps have gained under 0.03 eV.", "check_against_measurements": {"summary": "This method failed its comparison with measurements on such contacts. Against 47 published barriers of cleanly laid contacts on III–V crystals, nearly all pure metals and two on an antimony-covered face, it was 0.30 eV off (root mean square), and 0.19 eV too low on average. The difference between two contacts on one crystal was 0.22 eV off, which is worse than the 0.17 eV of predicting none, though the difference between two semiconductors under one metal did beat that. These compounds, the ordered alloys and interface energies are unchecked. So these values are this method's, and aren't known to be a real contact's.", "properties": {}}, "notes": ["arsenic's chemical potential is against its layers as r²SCAN relaxed them, which lie much further apart than in grey arsenic", "every interface is clean and at 0 K; the search lets the outer 3 to 4 Å of each crystal mix, which for a reactive metal can take up most or all of the contact, as that may be only 11 Å thick", "the search is short and can miss the lowest arrangement, and the barriers have no image lowering or band bending", "the k-mesh is shifted to leave out the zone's centre, so states at a band's very edge aren't sampled; a negative barrier means that the Fermi level lies in the band, and its size is rough", "VASP supplied the band edges' small steps from the k-mesh to the true extrema, and the spin–orbit shift"], "electron_barrier_eV": 0.73, "hole_barrier_eV": 0.49, "hse06_band_gap_eV": 1.23, "interface_energy_J_per_m2": 0.94, "interface_energy_with_no_reservoir_J_per_m2": 1.28, "values_are": "means over the cells", "cells_without_a_result": 0, "barrier_standard_error_eV": 0.07, "barrier_standard_error_is": "from the 0.14 eV by which such a contact's cells usually scatter", "chemical_potentials_against_the_elements_eV": {"Ga": -0.45, "As": -0.45, "Pd": -0.57, "Sn": -0.57}, "cells": [{"contact_face": "(001)", "contact_strains_percent": [2.1, -1.9], "area_angstrom2": 96.5, "formula": "As54Ga53Pd32Sn30", "electron_barrier_eV": 0.64, "hole_barrier_eV": 0.58, "interface_energy_J_per_m2": 0.93, "rough_electron_barriers_at_the_semiconductors_upper_and_lower_faces_from_the_field_in_its_middle_eV": [0.55, 0.73], "k_mesh": [4, 2, 1], "largest_force_eV_per_angstrom": 0.058, "relaxation_settled": true, "thickest_mixed_layer_angstrom": 0.5, "contact_atoms": 62, "contact_atoms_over_3.6_angstrom_from_the_semiconductors": 36, "structure_from_the_learned_potential": {"lattice_angstrom": [[8.019, 0.0, 0.0], [0.0, 12.029, 0.0], [-0.012, -4.781, 38.36]], "species": ["Sn", "Sn", "Sn", "Sn", "Sn", "Sn", "Sn", "Sn", "Pd", "Pd", "Pd", "Pd", "Pd", "Pd", "Ga", "Pd", "Pd", "Sn", "Sn", "As", "As", "As", "As", "As", "As", "Ga", "Ga", "Ga", "Ga", "Ga", "Ga", "As", "As", "As", "As", "As", "As", "Ga", "Ga", "Ga", "Ga", "Ga", "Ga", "As", "As", "As", "As", "As", "As", "Ga", "Ga", "Ga", "Ga", "Ga", "Ga", "As", "As", "As", "As", "As", "As", "Ga", "Ga", "Ga", "Ga", "Ga", "Ga", "As", "As", "As", "As", "As", "As", "Ga", "Ga", "Ga", "Ga", "Ga", "Ga", "As", "As", "As", "As", "As", "As", "Ga", "Ga", "Ga", "Ga", "Ga", "Ga", "As", "As", "As", "As", "As", "As", "Ga", "Ga", "Ga", "Ga", "Ga", "Ga", "As", "As", "As", "As", "As", "As", "Ga", "Ga", "Ga", "Ga", "Ga", "Ga", "As", "As", "As", "As", "As", "As", "Ga", "Ga", "Ga", "Ga", "Sn", "Sn", "Sn", "Sn", "Pd", "Pd", "Pd", "Pd", "Pd", "Pd", "Pd", "Pd", "Sn", "Sn", "Sn", "Sn", "Sn", "Sn", "Sn", "Sn", "Pd", "Pd", "Pd", "Pd", "Pd", "Pd", "Pd", "Pd", "Sn", "Sn", "Sn", "Sn", "Sn", "Sn", "Sn", "Sn", "Pd", "Pd", "Pd", "Pd", "Pd", "Pd", "Pd", "Pd"], "cartesian_positions_angstrom": [[0.028, 9.236, -15.838], [3.982, 9.238, -15.836], [8.039, 3.126, -15.874], [3.992, 3.127, -15.875], [6.015, 6.883, -14.671], [2.006, 7.0, -14.594], [6.016, 0.768, -14.649], [2.005, 0.681, -14.641], [0.002, 5.086, -14.008], [4.003, 5.084, -14.009], [7.962, 11.041, -13.869], [4.07, 11.046, -13.87], [3.991, 2.032, -13.413], [8.039, 2.031, -13.412], [6.014, 9.663, -13.22], [7.95, 8.116, -13.313], [4.081, 8.114, -13.312], [2.005, 3.794, -12.771], [6.015, 3.772, -12.769], [-0.002, 6.264, -11.638], [4.012, 6.262, -11.638], [0.016, 10.801, -11.323], [3.997, 10.799, -11.324], [4.006, 1.28, -11.07], [0.002, 1.281, -11.069], [2.006, 6.035, -10.197], [6.016, 6.033, -10.187], [6.016, 10.21, -9.907], [2.006, 10.178, -9.917], [6.012, 1.813, -9.738], [2.003, 1.807, -9.731], [6.017, 8.046, -8.688], [2.007, 8.033, -8.683], [6.017, 4.028, -8.655], [2.007, 4.028, -8.659], [2.008, 11.954, -8.238], [6.018, 11.973, -8.229], [4.016, 8.023, -7.203], [-0.002, 8.023, -7.203], [0.003, 4.037, -7.182], [4.011, 4.038, -7.182], [0.004, 12.004, -6.896], [4.011, 12.004, -6.896], [4.009, 2.063, -5.66], [4.011, 6.028, -5.73], [4.01, 9.948, -5.635], [8.021, 2.063, -5.66], [8.02, 6.028, -5.73], [8.02, 9.948, -5.636], [6.015, 10.024, -4.253], [6.015, 2.005, -4.253], [6.015, 6.015, -4.253], [2.005, 10.024, -4.253], [2.005, 2.005, -4.253], [2.005, 6.015, -4.253], [6.015, 0.0, -2.835], [6.015, 4.01, -2.835], [6.015, 8.019, -2.835], [2.005, 12.029, -2.835], [2.005, 4.01, -2.835], [2.005, 8.019, -2.835], [0.0, 8.019, -1.418], [0.0, 0.0, -1.418], [0.0, 4.01, -1.418], [4.01, 8.019, -1.418], [4.01, 0.0, -1.418], [4.01, 4.01, -1.418], [0.0, 10.024, 0.0], [0.0, 2.005, 0.0], [0.0, 6.015, 0.0], [4.01, 10.024, 0.0], [4.01, 2.005, 0.0], [4.01, 6.015, 0.0], [2.005, 6.015, 1.418], [2.005, 10.024, 1.418], [2.005, 2.005, 1.418], [6.015, 6.015, 1.418], [6.015, 10.024, 1.418], [6.015, 2.005, 1.418], [2.005, 8.019, 2.835], [2.005, 12.029, 2.835], [2.005, 4.01, 2.835], [6.015, 8.019, 2.835], [6.015, 12.029, 2.835], [6.015, 4.01, 2.835], [4.01, 4.01, 4.253], [4.01, 8.019, 4.253], [4.01, 0.0, 4.253], [8.019, 4.01, 4.253], [8.019, 8.019, 4.253], [8.019, 0.0, 4.253], [4.035, 6.025, 5.69], [4.035, 10.0, 5.682], [4.024, 2.016, 5.662], [7.993, 6.025, 5.69], [7.992, 9.999, 5.681], [8.003, 2.017, 5.661], [2.003, 2.033, 7.029], [2.003, 9.931, 7.036], [2.004, 6.079, 7.051], [6.013, 2.034, 7.097], [6.013, 10.01, 7.16], [6.013, 6.012, 7.174], [2.001, 11.977, 8.308], [2.003, 4.082, 8.42], [6.013, 0.052, 8.528], [6.012, 3.982, 8.627], [6.012, 8.002, 8.651], [2.002, 7.996, 8.605], [3.911, 11.998, 9.793], [0.092, 11.996, 9.795], [0.09, 4.063, 9.937], [3.914, 4.061, 9.939], [3.992, 8.008, 10.083], [0.013, 8.008, 10.084], [3.261, 1.962, 11.123], [0.739, 1.964, 11.121], [3.982, 10.149, 11.379], [0.02, 10.148, 11.381], [3.992, 5.941, 11.582], [0.009, 5.939, 11.581], [6.009, 10.558, 12.741], [2.0, 10.587, 12.826], [6.01, 5.158, 12.951], [2.0, 5.182, 13.011], [0.051, 1.683, 13.697], [3.953, 1.68, 13.699], [3.997, 7.57, 14.18], [0.004, 7.572, 14.18], [6.01, 3.226, 14.532], [2.001, 3.281, 14.662], [6.009, 9.23, 14.837], [2.001, 9.219, 14.878], [6.013, 0.168, 14.633], [2.001, 0.174, 14.803], [6.012, 6.214, 15.374], [2.0, 6.209, 15.419], [4.026, 10.676, 15.945], [7.993, 10.674, 15.945], [7.978, 4.394, 15.974], [4.043, 4.395, 15.975], [6.006, 1.892, 17.0], [1.996, 1.946, 17.066], [6.004, 8.129, 17.318], [1.995, 8.127, 17.345], [3.979, 0.332, 17.994], [4.008, 6.309, 17.826], [0.011, 0.332, 17.993], [-0.017, 6.309, 17.825], [4.003, 9.391, 18.645], [4.016, 3.227, 18.516], [-0.015, 9.391, 18.644], [-0.029, 3.227, 18.515], [1.994, 11.141, 19.366], [1.994, 5.015, 19.142], [6.004, 11.15, 19.31], [6.004, 5.017, 19.174], [3.993, 1.447, 20.549], [4.01, 7.391, 20.414], [-0.005, 1.448, 20.548], [-0.02, 7.39, 20.412], [1.994, 3.217, 21.105], [1.993, 9.14, 21.097], [6.003, 3.215, 21.143], [6.004, 9.17, 21.088], [1.993, 0.223, 21.984], [1.993, 6.161, 21.743], [6.005, 0.15, 21.909], [6.004, 6.17, 21.805]]}, "structure_relaxed_in_r2scan": {"lattice_angstrom": [[8.019, 0.0, 0.0], [0.0, 12.029, 0.0], [-0.013, -4.793, 38.369]], "species": ["Sn", "Sn", "Sn", "Sn", "Sn", "Sn", "Sn", "Sn", "Pd", "Pd", "Pd", "Pd", "Pd", "Pd", "Ga", "Pd", "Pd", "Sn", "Sn", "As", "As", "As", "As", "As", "As", "Ga", "Ga", "Ga", "Ga", "Ga", "Ga", "As", "As", "As", "As", "As", "As", "Ga", "Ga", "Ga", "Ga", "Ga", "Ga", "As", "As", "As", "As", "As", "As", "Ga", "Ga", "Ga", "Ga", "Ga", "Ga", "As", "As", "As", "As", "As", "As", "Ga", "Ga", "Ga", "Ga", "Ga", "Ga", "As", "As", "As", "As", "As", "As", "Ga", "Ga", "Ga", "Ga", "Ga", "Ga", "As", "As", "As", "As", "As", "As", "Ga", "Ga", "Ga", "Ga", "Ga", "Ga", "As", "As", "As", "As", "As", "As", "Ga", "Ga", "Ga", "Ga", "Ga", "Ga", "As", "As", "As", "As", "As", "As", "Ga", "Ga", "Ga", "Ga", "Ga", "Ga", "As", "As", "As", "As", "As", "As", "Ga", "Ga", "Ga", "Ga", "Sn", "Sn", "Sn", "Sn", "Pd", "Pd", "Pd", "Pd", "Pd", "Pd", "Pd", "Pd", "Sn", "Sn", "Sn", "Sn", "Sn", "Sn", "Sn", "Sn", "Pd", "Pd", "Pd", "Pd", "Pd", "Pd", "Pd", "Pd", "Sn", "Sn", "Sn", "Sn", "Sn", "Sn", "Sn", "Sn", "Pd", "Pd", "Pd", "Pd", "Pd", "Pd", "Pd", "Pd"], "cartesian_positions_angstrom": [[0.022, 9.224, -15.848], [3.989, 9.224, -15.848], [8.056, 3.162, -15.862], [3.974, 3.162, -15.862], [6.015, 6.857, -14.695], [2.005, 6.984, -14.607], [6.015, 0.801, -14.653], [2.004, 0.685, -14.572], [0.021, 5.118, -13.982], [3.99, 5.117, -13.982], [7.929, 11.053, -13.897], [4.1, 11.054, -13.897], [4.002, 2.054, -13.418], [8.027, 2.054, -13.418], [6.014, 9.652, -13.158], [7.94, 8.084, -13.344], [4.089, 8.084, -13.344], [2.005, 3.765, -12.705], [6.015, 3.791, -12.728], [-0.002, 6.309, -11.604], [4.012, 6.308, -11.604], [0.015, 10.83, -11.334], [3.996, 10.831, -11.334], [4.007, 1.294, -11.071], [0.004, 1.294, -11.071], [2.005, 6.016, -10.195], [6.015, 6.026, -10.184], [6.016, 10.198, -9.935], [2.006, 10.151, -9.95], [6.015, 1.832, -9.742], [2.006, 1.828, -9.736], [6.016, 8.045, -8.676], [2.006, 8.023, -8.674], [6.015, 4.033, -8.635], [2.006, 4.029, -8.633], [2.006, 11.947, -8.266], [6.015, 11.968, -8.25], [4.013, 8.023, -7.204], [-0.002, 8.023, -7.204], [0.0, 4.032, -7.17], [4.011, 4.032, -7.17], [0.005, 11.996, -6.918], [4.007, 11.996, -6.917], [4.009, 2.055, -5.662], [4.01, 6.029, -5.721], [4.01, 9.947, -5.636], [8.021, 2.055, -5.662], [8.019, 6.029, -5.721], [8.02, 9.947, -5.636], [6.015, 10.024, -4.253], [6.015, 2.005, -4.253], [6.015, 6.015, -4.253], [2.005, 10.024, -4.253], [2.005, 2.005, -4.253], [2.005, 6.015, -4.253], [6.015, 0.0, -2.835], [6.015, 4.01, -2.835], [6.015, 8.019, -2.835], [2.005, 12.029, -2.835], [2.005, 4.01, -2.835], [2.005, 8.019, -2.835], [0.0, 8.019, -1.418], [0.0, 0.0, -1.418], [0.0, 4.01, -1.418], [4.01, 8.019, -1.418], [4.01, 0.0, -1.418], [4.01, 4.01, -1.418], [0.0, 10.024, 0.0], [0.0, 2.005, 0.0], [0.0, 6.015, 0.0], [4.01, 10.024, 0.0], [4.01, 2.005, 0.0], [4.01, 6.015, 0.0], [2.005, 6.015, 1.418], [2.005, 10.024, 1.418], [2.005, 2.005, 1.418], [6.015, 6.015, 1.418], [6.015, 10.024, 1.418], [6.015, 2.005, 1.418], [2.005, 8.019, 2.835], [2.005, 12.029, 2.835], [2.005, 4.01, 2.835], [6.015, 8.019, 2.835], [6.015, 12.029, 2.835], [6.015, 4.01, 2.835], [4.01, 4.01, 4.253], [4.01, 8.019, 4.253], [4.01, 0.0, 4.253], [8.019, 4.01, 4.253], [8.019, 8.019, 4.253], [8.019, 0.0, 4.253], [4.034, 6.025, 5.685], [4.035, 10.003, 5.676], [4.024, 2.016, 5.652], [7.992, 6.025, 5.685], [7.99, 10.003, 5.676], [8.002, 2.016, 5.652], [2.003, 2.03, 7.018], [2.003, 9.92, 7.033], [2.003, 6.082, 7.053], [6.012, 2.034, 7.084], [6.012, 10.007, 7.16], [6.012, 6.014, 7.175], [2.001, 11.975, 8.284], [2.001, 4.072, 8.392], [6.011, 0.06, 8.51], [6.01, 3.973, 8.605], [6.011, 8.007, 8.636], [2.001, 8.0, 8.598], [3.905, 12.012, 9.774], [0.096, 12.012, 9.774], [0.094, 4.052, 9.922], [3.907, 4.051, 9.922], [3.994, 8.003, 10.084], [0.007, 8.003, 10.084], [3.249, 1.962, 11.117], [0.75, 1.961, 11.117], [3.98, 10.162, 11.343], [0.018, 10.162, 11.343], [3.991, 5.933, 11.557], [0.005, 5.933, 11.557], [6.009, 10.505, 12.748], [1.999, 10.513, 12.828], [6.008, 5.153, 12.959], [1.998, 5.195, 13.019], [0.057, 1.676, 13.716], [3.936, 1.675, 13.718], [3.993, 7.58, 14.167], [-0.0, 7.582, 14.167], [6.006, 3.218, 14.559], [1.996, 3.298, 14.676], [6.005, 9.25, 14.86], [1.997, 9.225, 14.9], [6.008, 0.156, 14.673], [1.996, 0.146, 14.85], [6.006, 6.197, 15.378], [1.996, 6.198, 15.428], [4.023, 10.646, 16.015], [7.989, 10.644, 16.016], [7.974, 4.397, 16.014], [4.038, 4.397, 16.014], [6.004, 1.93, 17.053], [1.994, 1.966, 17.09], [6.003, 8.119, 17.318], [1.993, 8.107, 17.351], [3.986, 0.351, 18.0], [4.015, 6.305, 17.878], [0.0, 0.35, 18.0], [-0.027, 6.305, 17.878], [3.998, 9.376, 18.663], [4.004, 3.238, 18.553], [-0.011, 9.375, 18.664], [-0.017, 3.238, 18.553], [1.993, 11.144, 19.356], [1.994, 5.041, 19.173], [6.003, 11.135, 19.303], [6.003, 5.023, 19.204], [3.998, 1.448, 20.55], [4.012, 7.402, 20.46], [-0.014, 1.448, 20.549], [-0.027, 7.403, 20.461], [1.992, 3.217, 21.091], [1.992, 9.155, 21.116], [6.002, 3.213, 21.136], [6.002, 9.185, 21.126], [1.992, 0.232, 21.958], [1.993, 6.156, 21.807], [6.002, 0.134, 21.882], [6.002, 6.162, 21.837]]}}, {"contact_face": "(011)", "contact_strains_percent": [6.1, -1.9], "area_angstrom2": 96.5, "formula": "As48Ga54Pd33Sn26", "electron_barrier_eV": 0.87, "hole_barrier_eV": 0.36, "interface_energy_J_per_m2": 0.85, "rough_electron_barriers_at_the_semiconductors_upper_and_lower_faces_from_the_field_in_its_middle_eV": [0.8, 0.93], "k_mesh": [4, 2, 1], "largest_force_eV_per_angstrom": 0.035, "relaxation_settled": true, "thickest_mixed_layer_angstrom": 1.4, "contact_atoms": 59, "contact_atoms_over_3.6_angstrom_from_the_semiconductors": 33, "structure_from_the_learned_potential": {"lattice_angstrom": [[8.019, 0.0, 0.0], [0.0, 12.029, 0.0], [-4.442, -1.012, 36.076]], "species": ["Sn", "Sn", "Sn", "Sn", "Sn", "Sn", "Sn", "Sn", "Pd", "Pd", "Pd", "Pd", "Ga", "Pd", "Pd", "Ga", "Pd", "Ga", "Ga", "Pd", "Pd", "Ga", "Ga", "As", "As", "As", "As", "As", "As", "Ga", "Ga", "Ga", "Ga", "Ga", "Ga", "As", "As", "As", "As", "As", "As", "Ga", "Ga", "Ga", "Ga", "Ga", "Ga", "As", "As", "As", "As", "As", "As", "Ga", "Ga", "Ga", "Ga", "Ga", "Ga", "As", "As", "As", "As", "As", "As", "Ga", "Ga", "Ga", "Ga", "Ga", "Ga", "As", "As", "As", "As", "As", "As", "Ga", "Ga", "Ga", "Ga", "Ga", "Ga", "As", "As", "As", "As", "As", "As", "Ga", "Ga", "Ga", "Ga", "Ga", "Ga", "As", "As", "As", "As", "As", "As", "Ga", "Ga", "Ga", "Ga", "Ga", "Ga", "As", "As", "As", "As", "As", "As", "Ga", "Ga", "Ga", "Ga", "Ga", "Ga", "Sn", "Sn", "Pd", "Pd", "Pd", "Pd", "Pd", "Pd", "Pd", "Pd", "Sn", "Sn", "Sn", "Sn", "Sn", "Sn", "Sn", "Sn", "Pd", "Pd", "Pd", "Pd", "Pd", "Pd", "Pd", "Pd", "Sn", "Sn", "Sn", "Sn", "Sn", "Sn", "Sn", "Sn", "Pd", "Pd", "Pd", "Pd", "Pd", "Pd", "Pd", "Pd"], "cartesian_positions_angstrom": [[6.442, 2.47, -16.706], [2.452, 1.593, -16.554], [2.426, 7.814, -16.31], [6.435, 8.324, -16.27], [0.361, 5.194, -15.297], [4.319, 10.933, -15.323], [4.494, 5.352, -15.262], [0.545, 10.791, -15.28], [6.601, 0.54, -14.831], [2.556, 3.545, -14.801], [6.32, 3.64, -14.311], [2.481, 9.337, -14.069], [0.467, 2.08, -14.182], [6.484, 6.732, -14.005], [6.33, 9.63, -13.926], [4.436, 1.968, -14.136], [2.327, 6.474, -13.934], [0.4, 8.134, -12.999], [4.391, 7.947, -12.99], [4.635, 11.886, -12.842], [0.69, 4.146, -12.774], [7.181, 0.037, -12.468], [3.204, 3.954, -12.415], [0.03, 6.109, -11.45], [4.06, 9.945, -11.44], [3.997, 6.025, -11.368], [-0.02, 10.022, -11.371], [8.011, 2.157, -11.366], [3.998, 1.806, -11.354], [6.059, 6.002, -9.973], [2.051, 10.034, -9.979], [1.986, 6.088, -9.928], [6.001, 9.945, -9.91], [5.987, 2.072, -9.918], [1.968, 1.916, -9.909], [2.011, 4.009, -8.563], [6.026, 12.022, -8.553], [1.995, 8.058, -8.502], [6.007, 7.971, -8.492], [6.017, 4.04, -8.496], [2.007, 11.982, -8.487], [0.027, 4.002, -7.106], [3.988, 4.022, -7.102], [4.038, 0.003, -7.101], [8.002, 12.011, -7.093], [3.999, 8.019, -7.086], [-0.004, 8.015, -7.085], [4.011, 2.009, -5.679], [4.002, 6.016, -5.667], [4.016, 10.028, -5.671], [8.021, 1.998, -5.678], [8.026, 6.004, -5.672], [8.012, 10.015, -5.664], [6.015, 10.024, -4.253], [6.015, 2.005, -4.253], [6.015, 6.015, -4.253], [2.005, 10.024, -4.253], [2.005, 2.005, -4.253], [2.005, 6.015, -4.253], [6.015, 0.0, -2.835], [6.015, 4.01, -2.835], [6.015, 8.019, -2.835], [2.005, 12.029, -2.835], [2.005, 4.01, -2.835], [2.005, 8.019, -2.835], [0.0, 8.019, -1.418], [0.0, 0.0, -1.418], [0.0, 4.01, -1.418], [4.01, 8.019, -1.418], [4.01, 0.0, -1.418], [4.01, 4.01, -1.418], [0.0, 10.024, 0.0], [0.0, 2.005, 0.0], [0.0, 6.015, 0.0], [4.01, 10.024, 0.0], [4.01, 2.005, 0.0], [4.01, 6.015, 0.0], [2.005, 6.015, 1.418], [2.005, 10.024, 1.418], [2.005, 2.005, 1.418], [6.015, 6.015, 1.418], [6.015, 10.024, 1.418], [6.015, 2.005, 1.418], [2.005, 8.019, 2.835], [2.005, 12.029, 2.835], [2.005, 4.01, 2.835], [6.015, 8.019, 2.835], [6.015, 12.029, 2.835], [6.015, 4.01, 2.835], [4.01, 4.01, 4.253], [4.01, 8.019, 4.253], [4.01, 0.0, 4.253], [8.019, 4.01, 4.253], [8.019, 8.019, 4.253], [8.019, 0.0, 4.253], [4.015, 6.017, 5.645], [4.008, 10.024, 5.737], [4.0, 2.003, 5.649], [8.011, 6.016, 5.647], [8.022, 10.022, 5.738], [8.028, 2.002, 5.647], [6.012, 6.006, 7.062], [2.004, 6.004, 7.022], [2.003, 2.024, 7.069], [6.014, 2.026, 7.022], [2.006, 9.98, 7.196], [6.015, 10.066, 7.186], [6.007, 4.001, 8.469], [1.997, 4.031, 8.474], [6.009, 7.984, 8.602], [2.001, 0.036, 8.609], [1.998, 7.87, 8.595], [6.01, 0.146, 8.58], [8.0, 7.264, 9.969], [4.004, 0.79, 9.956], [4.002, 4.02, 9.907], [8.009, 4.024, 9.906], [-0.008, 0.779, 9.955], [4.015, 7.278, 9.972], [2.007, 10.392, 11.141], [6.016, 9.768, 11.111], [4.38, 5.573, 11.8], [0.318, 2.457, 11.798], [4.335, 11.585, 12.181], [0.34, 8.539, 12.155], [3.672, 2.464, 11.812], [7.644, 5.566, 11.815], [7.694, 11.584, 12.195], [3.672, 8.541, 12.169], [2.004, 6.452, 12.738], [2.002, 0.719, 13.091], [6.015, 7.394, 13.001], [6.008, 1.588, 12.863], [0.002, 10.047, 14.388], [-0.022, 3.969, 13.997], [3.961, 10.101, 14.392], [3.996, 4.02, 13.992], [6.018, 11.749, 14.882], [6.018, 5.557, 14.878], [2.016, 2.5, 15.044], [2.008, 8.319, 14.757], [5.971, 8.555, 15.53], [5.964, 2.682, 15.476], [1.958, 11.542, 15.667], [1.958, 5.394, 15.33], [4.043, 1.037, 16.337], [3.957, 6.953, 16.178], [-0.063, 1.118, 16.338], [0.021, 7.027, 16.177], [2.01, 9.544, 17.433], [2.001, 3.766, 17.47], [6.012, 10.41, 17.42], [6.008, 4.525, 17.446], [0.394, 11.48, 18.522], [0.312, 5.622, 18.473], [4.431, 2.608, 18.545], [4.339, 8.491, 18.4], [-0.333, 8.498, 18.457], [-0.423, 2.633, 18.573], [3.65, 11.472, 18.569], [3.692, 5.616, 18.531]]}, "structure_relaxed_in_r2scan": {"lattice_angstrom": [[8.019, 0.0, 0.0], [0.0, 12.029, 0.0], [-4.463, -1.019, 36.145]], "species": ["Sn", "Sn", "Sn", "Sn", "Sn", "Sn", "Sn", "Sn", "Pd", "Pd", "Pd", "Pd", "Ga", "Pd", "Pd", "Ga", "Pd", "Ga", "Ga", "Pd", "Pd", "Ga", "Ga", "As", "As", "As", "As", "As", "As", "Ga", "Ga", "Ga", "Ga", "Ga", "Ga", "As", "As", "As", "As", "As", "As", "Ga", "Ga", "Ga", "Ga", "Ga", "Ga", "As", "As", "As", "As", "As", "As", "Ga", "Ga", "Ga", "Ga", "Ga", "Ga", "As", "As", "As", "As", "As", "As", "Ga", "Ga", "Ga", "Ga", "Ga", "Ga", "As", "As", "As", "As", "As", "As", "Ga", "Ga", "Ga", "Ga", "Ga", "Ga", "As", "As", "As", "As", "As", "As", "Ga", "Ga", "Ga", "Ga", "Ga", "Ga", "As", "As", "As", "As", "As", "As", "Ga", "Ga", "Ga", "Ga", "Ga", "Ga", "As", "As", "As", "As", "As", "As", "Ga", "Ga", "Ga", "Ga", "Ga", "Ga", "Sn", "Sn", "Pd", "Pd", "Pd", "Pd", "Pd", "Pd", "Pd", "Pd", "Sn", "Sn", "Sn", "Sn", "Sn", "Sn", "Sn", "Sn", "Pd", "Pd", "Pd", "Pd", "Pd", "Pd", "Pd", "Pd", "Sn", "Sn", "Sn", "Sn", "Sn", "Sn", "Sn", "Sn", "Pd", "Pd", "Pd", "Pd", "Pd", "Pd", "Pd", "Pd"], "cartesian_positions_angstrom": [[6.459, 2.407, -16.721], [2.477, 1.683, -16.628], [2.45, 7.9, -16.309], [6.461, 8.33, -16.331], [0.288, 5.137, -15.287], [4.298, 10.956, -15.33], [4.455, 5.449, -15.228], [0.561, 10.772, -15.243], [6.602, 0.489, -14.846], [2.56, 3.584, -14.814], [6.204, 3.634, -14.328], [2.508, 9.352, -14.05], [0.411, 2.093, -14.175], [6.494, 6.797, -14.095], [6.294, 9.654, -13.989], [4.366, 1.917, -14.132], [2.217, 6.508, -14.0], [0.368, 8.151, -12.974], [4.371, 7.893, -12.985], [4.588, 11.868, -12.813], [0.651, 4.118, -12.757], [7.156, -0.035, -12.472], [3.204, 4.008, -12.428], [0.106, 6.128, -11.414], [4.111, 9.887, -11.412], [4.041, 6.026, -11.329], [0.004, 10.002, -11.331], [7.93, 2.112, -11.385], [3.934, 1.836, -11.372], [6.107, 5.978, -9.981], [2.092, 10.048, -9.983], [2.032, 6.108, -9.896], [6.031, 9.915, -9.88], [5.933, 2.056, -9.937], [1.915, 1.922, -9.947], [2.003, 4.004, -8.57], [6.013, 12.014, -8.556], [2.029, 8.08, -8.48], [6.04, 7.941, -8.473], [6.013, 4.02, -8.496], [2.001, 11.999, -8.492], [0.022, 3.994, -7.109], [3.984, 4.016, -7.109], [4.029, 0.003, -7.102], [7.996, 12.01, -7.1], [4.03, 8.018, -7.071], [0.02, 8.012, -7.071], [4.011, 2.009, -5.681], [4.002, 6.008, -5.667], [4.018, 10.033, -5.669], [8.022, 1.993, -5.68], [8.029, 5.995, -5.672], [8.014, 10.02, -5.664], [6.015, 10.024, -4.253], [6.015, 2.005, -4.253], [6.015, 6.015, -4.253], [2.005, 10.024, -4.253], [2.005, 2.005, -4.253], [2.005, 6.015, -4.253], [6.015, 0.0, -2.835], [6.015, 4.01, -2.835], [6.015, 8.019, -2.835], [2.005, 12.029, -2.835], [2.005, 4.01, -2.835], [2.005, 8.019, -2.835], [0.0, 8.019, -1.418], [0.0, 0.0, -1.418], [0.0, 4.01, -1.418], [4.01, 8.019, -1.418], [4.01, 0.0, -1.418], [4.01, 4.01, -1.418], [0.0, 10.024, 0.0], [0.0, 2.005, 0.0], [0.0, 6.015, 0.0], [4.01, 10.024, 0.0], [4.01, 2.005, 0.0], [4.01, 6.015, 0.0], [2.005, 6.015, 1.418], [2.005, 10.024, 1.418], [2.005, 2.005, 1.418], [6.015, 6.015, 1.418], [6.015, 10.024, 1.418], [6.015, 2.005, 1.418], [2.005, 8.019, 2.835], [2.005, 12.029, 2.835], [2.005, 4.01, 2.835], [6.015, 8.019, 2.835], [6.015, 12.029, 2.835], [6.015, 4.01, 2.835], [4.01, 4.01, 4.253], [4.01, 8.019, 4.253], [4.01, 0.0, 4.253], [8.019, 4.01, 4.253], [8.019, 8.019, 4.253], [8.019, 0.0, 4.253], [4.016, 6.021, 5.638], [4.004, 10.02, 5.742], [3.995, 2.002, 5.638], [8.007, 6.021, 5.639], [8.021, 10.022, 5.74], [8.027, 2.002, 5.635], [6.01, 6.003, 7.052], [2.002, 6.016, 7.008], [1.999, 2.023, 7.052], [6.013, 2.014, 7.002], [2.002, 9.987, 7.214], [6.013, 10.05, 7.195], [6.009, 3.999, 8.42], [1.997, 4.034, 8.42], [6.014, 7.964, 8.613], [1.994, 0.057, 8.602], [1.999, 7.866, 8.608], [6.002, 0.136, 8.568], [7.999, 7.187, 9.962], [4.0, 0.824, 9.932], [3.999, 4.01, 9.855], [8.015, 3.996, 9.861], [-0.022, 0.807, 9.937], [4.021, 7.206, 9.963], [2.016, 10.416, 11.243], [6.022, 9.773, 11.212], [4.327, 5.537, 11.795], [0.186, 2.448, 11.78], [4.327, 11.632, 12.206], [0.376, 8.497, 12.16], [3.804, 2.466, 11.796], [7.708, 5.524, 11.824], [7.716, 11.626, 12.249], [3.658, 8.5, 12.197], [2.012, 6.414, 12.783], [2.003, 0.884, 13.113], [6.018, 7.306, 12.988], [6.006, 1.562, 12.998], [0.01, 10.008, 14.388], [-0.013, 3.905, 14.015], [3.959, 10.122, 14.391], [4.022, 4.012, 14.004], [6.053, 11.693, 14.994], [6.062, 5.544, 14.962], [2.065, 2.555, 15.198], [2.04, 8.316, 14.808], [5.943, 8.529, 15.501], [5.94, 2.669, 15.534], [1.93, 11.607, 15.618], [1.939, 5.4, 15.331], [4.052, 0.999, 16.41], [3.964, 6.908, 16.235], [-0.052, 1.172, 16.414], [0.037, 7.061, 16.221], [2.011, 9.611, 17.42], [2.002, 3.86, 17.573], [6.013, 10.334, 17.476], [6.008, 4.507, 17.489], [0.314, 11.449, 18.548], [0.232, 5.653, 18.545], [4.36, 2.654, 18.593], [4.257, 8.481, 18.469], [-0.243, 8.485, 18.537], [-0.347, 2.713, 18.67], [3.736, 11.426, 18.656], [3.78, 5.638, 18.65]]}}, {"contact_face": "(010)", "contact_strains_percent": [3.4, -1.8], "area_angstrom2": 80.4, "formula": "As40Ga40Pd33Sn32", "electron_barrier_eV": 0.69, "hole_barrier_eV": 0.54, "interface_energy_J_per_m2": 1.04, "k_mesh": [4, 4, 1], "largest_force_eV_per_angstrom": 0.084, "relaxation_settled": true, "thickest_mixed_layer_angstrom": 0.5, "contact_atoms": 65, "contact_atoms_over_3.6_angstrom_from_the_semiconductors": 47, "structure_from_the_learned_potential": {"lattice_angstrom": [[4.01, 8.019, 0.0], [-8.019, 4.01, 0.0], [-2.448, -1.847, 38.787]], "species": ["Pd", "Pd", "Sn", "Sn", "Sn", "Sn", "Pd", "Pd", "Sn", "Sn", "Pd", "Pd", "Sn", "Pd", "Sn", "Pd", "As", "As", "As", "As", "As", "Ga", "Ga", "Ga", "Ga", "Ga", "As", "As", "As", "As", "As", "Ga", "Ga", "Ga", "Ga", "Ga", "As", "As", "As", "As", "As", "Ga", "Ga", "Ga", "Ga", "Ga", "As", "As", "As", "As", "As", "Ga", "Ga", "Ga", "Ga", "Ga", "As", "As", "As", "As", "As", "Ga", "Ga", "Ga", "Ga", "Ga", "As", "As", "As", "As", "As", "Ga", "Ga", "Ga", "Ga", "Ga", "As", "As", "As", "As", "As", "Ga", "Ga", "Ga", "Ga", "Ga", "As", "As", "As", "As", "As", "Ga", "Ga", "Ga", "Pd", "Ga", "Ga", "Sn", "Pd", "Pd", "Pd", "Sn", "Pd", "Sn", "Sn", "Sn", "Pd", "Pd", "Pd", "Sn", "Sn", "Pd", "Sn", "Pd", "Pd", "Pd", "Pd", "Sn", "Sn", "Sn", "Sn", "Sn", "Sn", "Sn", "Sn", "Pd", "Pd", "Pd", "Pd", "Pd", "Pd", "Pd", "Pd", "Sn", "Sn", "Sn", "Sn", "Sn", "Sn", "Sn", "Sn", "Pd", "Pd", "Pd", "Pd"], "cartesian_positions_angstrom": [[-4.113, 5.949, -15.423], [0.712, 1.744, -15.323], [-3.75, 8.788, -15.26], [0.627, 5.622, -15.242], [-5.396, 3.59, -15.2], [-1.72, 2.775, -15.102], [-1.373, 7.634, -15.14], [1.904, 8.035, -15.001], [-2.211, 5.534, -13.55], [-5.651, 6.964, -13.507], [2.633, 5.685, -13.352], [-2.315, 9.973, -13.28], [-0.004, 0.069, -13.269], [-0.029, 4.005, -13.144], [0.091, 8.301, -13.014], [-4.545, 4.532, -12.757], [0.06, 6.003, -11.48], [-0.038, 2.077, -11.45], [-4.019, 2.424, -11.438], [-3.931, 9.12, -11.328], [-3.99, 6.494, -11.101], [-2.008, 2.048, -9.992], [2.046, 5.886, -9.982], [-1.924, 9.93, -9.972], [-6.129, 6.025, -9.879], [-1.842, 6.069, -9.861], [2.028, 7.992, -8.632], [-6.054, 3.959, -8.578], [-2.01, 4.018, -8.526], [1.938, 3.99, -8.436], [-1.928, 8.029, -8.432], [3.992, 8.013, -7.13], [-4.041, 4.01, -7.131], [-4.014, 8.015, -7.084], [0.086, 8.017, -7.076], [-0.047, 4.014, -7.032], [-3.994, 2.014, -5.684], [-4.014, 6.002, -5.683], [-4.013, 10.03, -5.683], [-0.009, 1.982, -5.673], [0.003, 6.025, -5.651], [2.005, 6.015, -4.253], [-2.005, 2.005, -4.253], [-2.005, 6.015, -4.253], [-2.005, 10.024, -4.253], [-6.015, 6.015, -4.253], [2.005, 8.019, -2.835], [-2.005, 4.01, -2.835], [-2.005, 8.019, -2.835], [-6.015, 4.01, -2.835], [2.005, 4.01, -2.835], [-4.01, 8.019, -1.418], [4.01, 8.019, -1.418], [0.0, 4.01, -1.418], [0.0, 8.019, -1.418], [-4.01, 4.01, -1.418], [-4.01, 10.024, 0.0], [0.0, 2.005, 0.0], [0.0, 6.015, 0.0], [-4.01, 2.005, 0.0], [-4.01, 6.015, 0.0], [-2.005, 6.015, 1.418], [-2.005, 10.024, 1.418], [-6.015, 6.015, 1.418], [2.005, 6.015, 1.418], [-2.005, 2.005, 1.418], [-2.005, 8.019, 2.835], [-6.015, 4.01, 2.835], [2.005, 4.01, 2.835], [2.005, 8.019, 2.835], [-2.005, 4.01, 2.835], [0.0, 4.01, 4.253], [0.0, 8.019, 4.253], [-4.01, 4.01, 4.253], [-4.01, 8.019, 4.253], [0.0, 0.0, 4.253], [0.059, 6.008, 5.674], [-4.05, 2.018, 5.679], [-4.026, 5.997, 5.669], [-3.987, 10.038, 5.67], [-0.038, 1.999, 5.69], [-1.975, 5.946, 7.016], [-2.076, 2.027, 7.095], [2.076, 6.004, 7.116], [-6.047, 5.948, 7.092], [-2.021, 10.103, 7.135], [-2.044, 7.974, 8.376], [-5.94, 7.97, 8.543], [-1.925, 4.0, 8.544], [2.048, 8.05, 8.586], [-6.137, 4.05, 8.703], [-0.106, 7.74, 9.742], [-3.996, 4.609, 9.745], [-3.868, 7.61, 9.936], [0.053, 3.711, 10.093], [-0.144, 1.108, 10.12], [1.613, 5.699, 10.553], [-3.759, 9.684, 11.749], [-3.823, 5.875, 11.818], [-6.536, 4.074, 11.859], [-0.436, 6.228, 11.863], [-1.843, 3.926, 11.936], [2.4, 7.778, 11.941], [-0.136, 9.123, 11.951], [-6.305, 6.819, 11.976], [-2.144, 7.07, 13.752], [-2.518, 2.091, 13.806], [-4.642, 8.076, 13.823], [-1.909, 9.856, 13.814], [-0.099, 0.987, 13.832], [-4.548, 4.156, 13.797], [0.136, 3.848, 13.93], [1.507, 6.136, 13.864], [2.248, 7.896, 15.787], [-3.732, 5.885, 15.758], [-6.506, 4.086, 15.794], [-0.523, 6.141, 15.776], [-3.871, 9.807, 15.776], [-1.882, 3.816, 15.783], [-0.22, 8.94, 15.742], [-6.206, 6.877, 15.8], [-4.501, 4.153, 17.72], [1.495, 6.142, 17.71], [-0.139, 1.037, 17.724], [-2.139, 7.076, 17.721], [-2.619, 2.066, 17.736], [-4.611, 8.09, 17.732], [-1.859, 9.866, 17.723], [0.142, 3.834, 17.696], [2.234, 7.866, 19.649], [-3.75, 5.897, 19.666], [-6.498, 4.111, 19.663], [-0.503, 6.125, 19.667], [-3.846, 9.825, 19.691], [-1.849, 3.833, 19.642], [-0.246, 8.899, 19.677], [-6.233, 6.921, 19.662], [-4.479, 4.136, 21.586], [1.466, 6.161, 21.637], [-0.17, 1.095, 21.516], [-2.13, 7.011, 21.703], [-2.629, 2.074, 21.546], [-4.608, 8.066, 21.604], [-1.835, 9.819, 21.667], [0.133, 3.874, 21.615]]}, "structure_relaxed_in_r2scan": {"lattice_angstrom": [[4.01, 8.019, 0.0], [-8.019, 4.01, 0.0], [-2.495, -1.828, 38.807]], "species": ["Pd", "Pd", "Sn", "Sn", "Sn", "Sn", "Pd", "Pd", "Sn", "Sn", "Pd", "Pd", "Sn", "Pd", "Sn", "Pd", "As", "As", "As", "As", "As", "Ga", "Ga", "Ga", "Ga", "Ga", "As", "As", "As", "As", "As", "Ga", "Ga", "Ga", "Ga", "Ga", "As", "As", "As", "As", "As", "Ga", "Ga", "Ga", "Ga", "Ga", "As", "As", "As", "As", "As", "Ga", "Ga", "Ga", "Ga", "Ga", "As", "As", "As", "As", "As", "Ga", "Ga", "Ga", "Ga", "Ga", "As", "As", "As", "As", "As", "Ga", "Ga", "Ga", "Ga", "Ga", "As", "As", "As", "As", "As", "Ga", "Ga", "Ga", "Ga", "Ga", "As", "As", "As", "As", "As", "Ga", "Ga", "Ga", "Pd", "Ga", "Ga", "Sn", "Pd", "Pd", "Pd", "Sn", "Pd", "Sn", "Sn", "Sn", "Pd", "Pd", "Pd", "Sn", "Sn", "Pd", "Sn", "Pd", "Pd", "Pd", "Pd", "Sn", "Sn", "Sn", "Sn", "Sn", "Sn", "Sn", "Sn", "Pd", "Pd", "Pd", "Pd", "Pd", "Pd", "Pd", "Pd", "Sn", "Sn", "Sn", "Sn", "Sn", "Sn", "Sn", "Sn", "Pd", "Pd", "Pd", "Pd"], "cartesian_positions_angstrom": [[-4.076, 5.935, -15.44], [0.761, 1.75, -15.309], [-3.694, 8.763, -15.282], [0.683, 5.6, -15.252], [-5.39, 3.605, -15.184], [-1.699, 2.74, -15.117], [-1.324, 7.601, -15.162], [1.899, 8.038, -14.978], [-2.175, 5.457, -13.621], [-5.583, 6.97, -13.51], [2.693, 5.665, -13.386], [-2.271, 9.968, -13.274], [-0.001, 0.07, -13.263], [0.025, 4.004, -13.122], [0.078, 8.283, -12.994], [-4.498, 4.499, -12.758], [0.053, 6.008, -11.449], [-0.03, 2.08, -11.433], [-4.048, 2.416, -11.413], [-3.97, 9.156, -11.292], [-4.045, 6.561, -11.104], [-2.019, 2.052, -9.996], [2.033, 5.904, -9.949], [-1.967, 9.956, -9.953], [-6.13, 6.047, -9.856], [-1.885, 6.077, -9.893], [2.017, 8.006, -8.606], [-6.06, 3.978, -8.553], [-2.026, 4.03, -8.528], [1.921, 4.005, -8.405], [-1.942, 8.033, -8.432], [3.985, 8.021, -7.121], [-4.04, 4.009, -7.126], [-4.018, 8.017, -7.081], [0.073, 8.019, -7.076], [-0.071, 4.023, -7.03], [-3.998, 2.017, -5.678], [-4.015, 6.002, -5.679], [-4.015, 10.034, -5.679], [-0.013, 1.99, -5.667], [-0.002, 6.03, -5.645], [2.005, 6.015, -4.253], [-2.005, 2.005, -4.253], [-2.005, 6.015, -4.253], [-2.005, 10.024, -4.253], [-6.015, 6.015, -4.253], [2.005, 8.019, -2.835], [-2.005, 4.01, -2.835], [-2.005, 8.019, -2.835], [-6.015, 4.01, -2.835], [2.005, 4.01, -2.835], [-4.01, 8.019, -1.418], [4.01, 8.019, -1.418], [0.0, 4.01, -1.418], [0.0, 8.019, -1.418], [-4.01, 4.01, -1.418], [-4.01, 10.024, 0.0], [0.0, 2.005, 0.0], [0.0, 6.015, 0.0], [-4.01, 2.005, 0.0], [-4.01, 6.015, 0.0], [-2.005, 6.015, 1.418], [-2.005, 10.024, 1.418], [-6.015, 6.015, 1.418], [2.005, 6.015, 1.418], [-2.005, 2.005, 1.418], [-2.005, 8.019, 2.835], [-6.015, 4.01, 2.835], [2.005, 4.01, 2.835], [2.005, 8.019, 2.835], [-2.005, 4.01, 2.835], [0.0, 4.01, 4.253], [0.0, 8.019, 4.253], [-4.01, 4.01, 4.253], [-4.01, 8.019, 4.253], [0.0, 0.0, 4.253], [0.075, 6.017, 5.67], [-4.04, 2.013, 5.672], [-4.012, 5.997, 5.652], [-3.986, 10.036, 5.662], [-0.032, 1.997, 5.678], [-1.96, 5.942, 7.005], [-2.06, 2.025, 7.096], [2.088, 6.008, 7.134], [-6.029, 5.965, 7.072], [-2.02, 10.094, 7.12], [-2.049, 7.971, 8.349], [-5.941, 7.97, 8.522], [-1.914, 4.001, 8.517], [2.065, 8.057, 8.609], [-6.12, 4.049, 8.645], [-0.121, 7.773, 9.742], [-3.991, 4.548, 9.743], [-3.883, 7.624, 9.933], [0.056, 3.704, 10.08], [-0.051, 1.059, 10.089], [1.573, 5.726, 10.552], [-3.781, 9.682, 11.757], [-3.86, 5.862, 11.8], [-6.583, 4.058, 11.955], [-0.455, 6.242, 11.864], [-1.862, 3.915, 11.925], [2.43, 7.789, 11.962], [-0.1, 9.204, 11.922], [-6.338, 6.78, 11.98], [-2.169, 7.081, 13.73], [-2.532, 2.121, 13.853], [-4.681, 8.074, 13.819], [-1.895, 9.841, 13.809], [-0.13, 1.004, 13.886], [-4.542, 4.172, 13.827], [0.113, 3.836, 13.933], [1.476, 6.147, 13.856], [2.251, 7.867, 15.804], [-3.723, 5.905, 15.778], [-6.498, 4.096, 15.797], [-0.533, 6.164, 15.778], [-3.873, 9.8, 15.762], [-1.88, 3.839, 15.813], [-0.217, 8.935, 15.735], [-6.198, 6.892, 15.815], [-4.511, 4.162, 17.724], [1.475, 6.126, 17.713], [-0.151, 1.026, 17.721], [-2.152, 7.076, 17.736], [-2.641, 2.076, 17.734], [-4.61, 8.112, 17.763], [-1.864, 9.859, 17.702], [0.14, 3.811, 17.704], [2.212, 7.853, 19.644], [-3.728, 5.884, 19.688], [-6.489, 4.151, 19.659], [-0.516, 6.126, 19.676], [-3.826, 9.853, 19.692], [-1.844, 3.808, 19.649], [-0.263, 8.916, 19.688], [-6.219, 6.936, 19.669], [-4.496, 4.12, 21.593], [1.446, 6.19, 21.666], [-0.19, 1.072, 21.516], [-2.139, 7.022, 21.709], [-2.642, 2.068, 21.579], [-4.62, 8.114, 21.614], [-1.86, 9.81, 21.686], [0.142, 3.872, 21.621]]}}, {"contact_face": "(100)", "contact_strains_percent": [2.1, -6.8], "area_angstrom2": 96.5, "formula": "As48Ga54Pd48Sn40", "electron_barrier_eV": 0.73, "hole_barrier_eV": 0.5, "interface_energy_J_per_m2": 0.95, "rough_electron_barriers_at_the_semiconductors_upper_and_lower_faces_from_the_field_in_its_middle_eV": [0.57, 0.89], "k_mesh": [4, 2, 1], "largest_force_eV_per_angstrom": 0.065, "relaxation_settled": true, "thickest_mixed_layer_angstrom": 0.0, "contact_atoms": 88, "contact_atoms_over_3.6_angstrom_from_the_semiconductors": 60, "structure_from_the_learned_potential": {"lattice_angstrom": [[8.019, 0.0, 0.0], [0.0, 12.029, 0.0], [-3.599, 4.389, 41.286]], "species": ["Pd", "Pd", "Pd", "Pd", "Sn", "Sn", "Sn", "Sn", "Sn", "Sn", "Sn", "Sn", "Pd", "Pd", "Pd", "Pd", "Pd", "Pd", "Pd", "Pd", "Ga", "Ga", "Ga", "Ga", "Ga", "Ga", "As", "As", "As", "As", "As", "As", "Ga", "Ga", "Ga", "Ga", "Ga", "Ga", "As", "As", "As", "As", "As", "As", "Ga", "Ga", "Ga", "Ga", "Ga", "Ga", "As", "As", "As", "As", "As", "As", "Ga", "Ga", "Ga", "Ga", "Ga", "Ga", "As", "As", "As", "As", "As", "As", "Ga", "Ga", "Ga", "Ga", "Ga", "Ga", "As", "As", "As", "As", "As", "As", "Ga", "Ga", "Ga", "Ga", "Ga", "Ga", "As", "As", "As", "As", "As", "As", "Ga", "Ga", "Ga", "Ga", "Ga", "Ga", "As", "As", "As", "As", "As", "As", "Ga", "Ga", "Ga", "Ga", "Ga", "Ga", "As", "As", "As", "As", "As", "As", "Ga", "Ga", "Ga", "Ga", "Ga", "Ga", "Pd", "Pd", "Pd", "Pd", "Pd", "Pd", "Pd", "Pd", "Sn", "Sn", "Sn", "Sn", "Sn", "Sn", "Sn", "Sn", "Pd", "Pd", "Pd", "Pd", "Pd", "Pd", "Pd", "Pd", "Sn", "Sn", "Sn", "Sn", "Sn", "Sn", "Sn", "Sn", "Pd", "Pd", "Pd", "Pd", "Pd", "Pd", "Pd", "Pd", "Sn", "Sn", "Sn", "Sn", "Sn", "Sn", "Sn", "Sn", "Pd", "Pd", "Pd", "Pd", "Pd", "Pd", "Pd", "Pd", "Sn", "Sn", "Sn", "Sn", "Sn", "Sn", "Sn", "Sn", "Pd", "Pd", "Pd", "Pd"], "cartesian_positions_angstrom": [[8.033, 11.678, -17.143], [3.992, 11.679, -17.142], [4.01, 5.632, -17.007], [8.018, 5.632, -17.006], [8.017, 3.031, -16.128], [4.004, 3.031, -16.127], [8.039, 9.126, -16.125], [3.984, 9.127, -16.122], [6.014, 6.274, -15.051], [2.006, 6.256, -15.033], [2.004, 0.294, -15.06], [6.013, 0.238, -15.054], [6.012, 8.806, -14.309], [2.0, 8.777, -14.247], [0.043, 10.846, -14.039], [3.963, 10.848, -14.035], [7.994, 4.745, -14.0], [4.035, 4.744, -13.999], [0.082, 1.834, -13.708], [3.929, 1.834, -13.706], [6.016, 3.273, -13.443], [2.005, 3.402, -13.365], [7.973, 8.14, -12.889], [4.044, 8.139, -12.893], [4.808, 0.156, -11.993], [7.223, 0.154, -11.996], [8.013, 5.956, -11.722], [4.017, 5.956, -11.722], [0.045, 10.027, -11.287], [3.973, 10.027, -11.287], [0.039, 2.307, -11.179], [3.972, 2.306, -11.178], [2.006, 5.955, -10.221], [6.015, 5.954, -10.21], [6.018, 9.96, -9.874], [2.009, 10.036, -9.835], [6.016, 2.056, -9.792], [2.005, 1.961, -9.78], [2.006, 7.912, -8.616], [6.016, 7.893, -8.598], [2.007, 4.08, -8.543], [6.017, 4.116, -8.511], [6.016, 12.003, -8.461], [2.006, 12.0, -8.393], [0.004, 7.967, -7.158], [4.008, 7.967, -7.158], [4.003, 4.065, -7.111], [0.01, 4.065, -7.112], [4.034, 12.02, -7.03], [7.997, 12.02, -7.03], [4.012, 2.037, -5.676], [4.005, 6.026, -5.656], [4.013, 9.976, -5.684], [8.018, 2.037, -5.677], [8.024, 6.026, -5.657], [8.017, 9.976, -5.684], [6.015, 10.024, -4.253], [6.015, 2.005, -4.253], [6.015, 6.015, -4.253], [2.005, 10.024, -4.253], [2.005, 2.005, -4.253], [2.005, 6.015, -4.253], [6.015, 0.0, -2.835], [6.015, 4.01, -2.835], [6.015, 8.019, -2.835], [2.005, 12.029, -2.835], [2.005, 4.01, -2.835], [2.005, 8.019, -2.835], [0.0, 8.019, -1.418], [0.0, 0.0, -1.418], [0.0, 4.01, -1.418], [4.01, 8.019, -1.418], [4.01, 0.0, -1.418], [4.01, 4.01, -1.418], [0.0, 10.024, 0.0], [0.0, 2.005, 0.0], [0.0, 6.015, 0.0], [4.01, 10.024, 0.0], [4.01, 2.005, 0.0], [4.01, 6.015, 0.0], [2.005, 6.015, 1.418], [2.005, 10.024, 1.418], [2.005, 2.005, 1.418], [6.015, 6.015, 1.418], [6.015, 10.024, 1.418], [6.015, 2.005, 1.418], [2.005, 8.019, 2.835], [2.005, 12.029, 2.835], [2.005, 4.01, 2.835], [6.015, 8.019, 2.835], [6.015, 12.029, 2.835], [6.015, 4.01, 2.835], [4.01, 4.01, 4.253], [4.01, 8.019, 4.253], [4.01, 0.0, 4.253], [8.019, 4.01, 4.253], [8.019, 8.019, 4.253], [8.019, 0.0, 4.253], [4.013, 6.011, 5.682], [3.992, 10.025, 5.674], [4.012, 2.007, 5.688], [8.022, 6.011, 5.681], [8.001, 10.025, 5.674], [8.022, 2.007, 5.688], [2.008, 6.04, 7.097], [1.984, 9.99, 7.082], [6.018, 6.04, 7.097], [5.994, 9.99, 7.083], [2.005, 2.067, 7.102], [6.015, 2.067, 7.102], [2.107, 0.019, 8.512], [6.117, 0.019, 8.514], [1.827, 8.009, 8.552], [5.837, 8.009, 8.553], [2.149, 4.048, 8.568], [6.16, 4.048, 8.568], [4.145, 11.474, 9.842], [0.137, 11.474, 9.843], [7.795, 8.275, 9.972], [3.785, 8.274, 9.973], [4.239, 4.57, 10.13], [0.229, 4.57, 10.132], [6.248, 3.199, 11.053], [2.24, 3.199, 11.053], [2.715, 6.087, 11.394], [6.722, 6.088, 11.393], [6.257, 0.275, 11.355], [2.248, 0.274, 11.358], [4.349, 9.989, 11.714], [0.346, 9.988, 11.713], [4.271, 1.796, 12.345], [0.262, 1.796, 12.344], [0.594, 7.445, 12.576], [4.604, 7.447, 12.577], [6.411, 4.365, 13.448], [2.401, 4.364, 13.448], [6.383, 10.571, 13.384], [2.373, 10.573, 13.39], [6.504, 6.948, 14.466], [2.494, 6.948, 14.466], [6.407, 1.067, 14.427], [2.398, 1.067, 14.432], [4.4, 3.137, 14.744], [4.393, 9.229, 14.625], [0.39, 3.137, 14.744], [0.382, 9.228, 14.624], [4.46, 5.678, 15.762], [4.402, 11.814, 15.694], [0.45, 5.678, 15.762], [0.389, 11.813, 15.694], [6.418, 2.662, 16.607], [6.415, 8.718, 16.49], [2.408, 2.664, 16.608], [2.405, 8.718, 16.49], [6.435, 6.198, 17.648], [6.42, 0.151, 17.683], [2.425, 6.198, 17.648], [2.41, 0.151, 17.68], [4.42, 3.97, 17.833], [4.413, 10.026, 17.724], [0.409, 3.97, 17.833], [0.403, 10.026, 17.724], [4.424, 7.513, 18.891], [4.414, 1.418, 18.951], [0.414, 7.513, 18.891], [0.406, 1.418, 18.951], [6.423, 4.494, 19.714], [6.422, 10.446, 19.706], [2.414, 4.493, 19.712], [2.413, 10.45, 19.705], [6.425, 7.03, 20.835], [6.423, 0.955, 20.868], [2.415, 7.03, 20.834], [2.413, 0.964, 20.875], [4.419, 3.178, 20.948], [4.419, 9.175, 20.997], [0.41, 3.179, 20.948], [0.412, 9.175, 20.997], [4.417, 5.712, 22.038], [4.412, 11.67, 22.116], [0.412, 5.712, 22.038], [0.413, 11.67, 22.116], [6.424, 2.74, 22.882], [6.424, 8.745, 22.938], [2.413, 2.756, 22.888], [2.414, 8.737, 22.94], [6.423, 6.156, 23.911], [6.423, 0.138, 23.942], [2.413, 6.148, 23.931], [2.412, 0.172, 23.957]]}, "structure_relaxed_in_r2scan": {"lattice_angstrom": [[8.019, 0.0, 0.0], [0.0, 12.029, 0.0], [-3.601, 4.408, 41.247]], "species": ["Pd", "Pd", "Pd", "Pd", "Sn", "Sn", "Sn", "Sn", "Sn", "Sn", "Sn", "Sn", "Pd", "Pd", "Pd", "Pd", "Pd", "Pd", "Pd", "Pd", "Ga", "Ga", "Ga", "Ga", "Ga", "Ga", "As", "As", "As", "As", "As", "As", "Ga", "Ga", "Ga", "Ga", "Ga", "Ga", "As", "As", "As", "As", "As", "As", "Ga", "Ga", "Ga", "Ga", "Ga", "Ga", "As", "As", "As", "As", "As", "As", "Ga", "Ga", "Ga", "Ga", "Ga", "Ga", "As", "As", "As", "As", "As", "As", "Ga", "Ga", "Ga", "Ga", "Ga", "Ga", "As", "As", "As", "As", "As", "As", "Ga", "Ga", "Ga", "Ga", "Ga", "Ga", "As", "As", "As", "As", "As", "As", "Ga", "Ga", "Ga", "Ga", "Ga", "Ga", "As", "As", "As", "As", "As", "As", "Ga", "Ga", "Ga", "Ga", "Ga", "Ga", "As", "As", "As", "As", "As", "As", "Ga", "Ga", "Ga", "Ga", "Ga", "Ga", "Pd", "Pd", "Pd", "Pd", "Pd", "Pd", "Pd", "Pd", "Sn", "Sn", "Sn", "Sn", "Sn", "Sn", "Sn", "Sn", "Pd", "Pd", "Pd", "Pd", "Pd", "Pd", "Pd", "Pd", "Sn", "Sn", "Sn", "Sn", "Sn", "Sn", "Sn", "Sn", "Pd", "Pd", "Pd", "Pd", "Pd", "Pd", "Pd", "Pd", "Sn", "Sn", "Sn", "Sn", "Sn", "Sn", "Sn", "Sn", "Pd", "Pd", "Pd", "Pd", "Pd", "Pd", "Pd", "Pd", "Sn", "Sn", "Sn", "Sn", "Sn", "Sn", "Sn", "Sn", "Pd", "Pd", "Pd", "Pd"], "cartesian_positions_angstrom": [[8.027, 11.657, -17.12], [3.994, 11.658, -17.118], [4.009, 5.643, -16.978], [8.024, 5.644, -16.978], [8.02, 3.011, -16.123], [4.004, 3.011, -16.123], [8.044, 9.096, -16.142], [3.984, 9.096, -16.143], [6.017, 6.263, -15.08], [2.006, 6.257, -15.07], [2.007, 0.302, -15.014], [6.017, 0.243, -15.002], [6.014, 8.776, -14.353], [2.005, 8.751, -14.291], [0.053, 10.817, -14.08], [3.963, 10.816, -14.08], [8.003, 4.743, -14.03], [4.031, 4.744, -14.03], [0.066, 1.858, -13.708], [3.954, 1.859, -13.706], [6.018, 3.285, -13.444], [2.009, 3.392, -13.375], [7.972, 8.197, -12.868], [4.057, 8.2, -12.866], [4.799, 0.161, -11.994], [7.232, 0.16, -11.996], [8.02, 5.996, -11.753], [4.011, 5.998, -11.753], [0.036, 10.052, -11.245], [3.968, 10.054, -11.245], [0.026, 2.312, -11.152], [3.978, 2.312, -11.151], [2.006, 5.977, -10.238], [6.015, 5.969, -10.239], [6.012, 9.968, -9.85], [2.002, 10.045, -9.819], [6.012, 2.046, -9.768], [2.002, 1.961, -9.773], [2.004, 7.918, -8.607], [6.014, 7.89, -8.587], [2.005, 4.089, -8.55], [6.014, 4.124, -8.516], [6.014, 12.008, -8.434], [2.003, 12.008, -8.382], [0.006, 7.968, -7.155], [4.003, 7.968, -7.155], [3.999, 4.067, -7.114], [0.011, 4.067, -7.114], [4.027, 12.02, -7.017], [8.0, 12.02, -7.017], [4.011, 2.041, -5.674], [4.006, 6.027, -5.654], [4.011, 9.974, -5.678], [8.018, 2.041, -5.674], [8.023, 6.027, -5.654], [8.017, 9.974, -5.678], [6.015, 10.024, -4.253], [6.015, 2.005, -4.253], [6.015, 6.015, -4.253], [2.005, 10.024, -4.253], [2.005, 2.005, -4.253], [2.005, 6.015, -4.253], [6.015, 0.0, -2.835], [6.015, 4.01, -2.835], [6.015, 8.019, -2.835], [2.005, 12.029, -2.835], [2.005, 4.01, -2.835], [2.005, 8.019, -2.835], [0.0, 8.019, -1.418], [0.0, 0.0, -1.418], [0.0, 4.01, -1.418], [4.01, 8.019, -1.418], [4.01, 0.0, -1.418], [4.01, 4.01, -1.418], [0.0, 10.024, 0.0], [0.0, 2.005, 0.0], [0.0, 6.015, 0.0], [4.01, 10.024, 0.0], [4.01, 2.005, 0.0], [4.01, 6.015, 0.0], [2.005, 6.015, 1.418], [2.005, 10.024, 1.418], [2.005, 2.005, 1.418], [6.015, 6.015, 1.418], [6.015, 10.024, 1.418], [6.015, 2.005, 1.418], [2.005, 8.019, 2.835], [2.005, 12.029, 2.835], [2.005, 4.01, 2.835], [6.015, 8.019, 2.835], [6.015, 12.029, 2.835], [6.015, 4.01, 2.835], [4.01, 4.01, 4.253], [4.01, 8.019, 4.253], [4.01, 0.0, 4.253], [8.019, 4.01, 4.253], [8.019, 8.019, 4.253], [8.019, 0.0, 4.253], [4.024, 6.015, 5.689], [3.999, 10.028, 5.684], [4.02, 2.005, 5.672], [8.034, 6.015, 5.689], [8.007, 10.028, 5.684], [8.03, 2.005, 5.672], [2.024, 6.049, 7.117], [1.992, 9.992, 7.107], [6.034, 6.05, 7.117], [6.002, 9.99, 7.111], [2.015, 2.063, 7.086], [6.025, 2.062, 7.087], [2.122, 0.043, 8.512], [6.132, 0.043, 8.514], [1.842, 8.017, 8.568], [5.852, 8.014, 8.574], [2.139, 4.028, 8.55], [6.148, 4.029, 8.55], [4.155, 11.526, 9.859], [0.148, 11.525, 9.86], [7.819, 8.222, 10.026], [3.803, 8.218, 10.027], [4.208, 4.568, 10.101], [0.195, 4.565, 10.097], [6.226, 3.256, 11.049], [2.217, 3.257, 11.046], [2.751, 6.093, 11.454], [6.764, 6.093, 11.454], [6.236, 0.306, 11.357], [2.228, 0.305, 11.361], [4.342, 10.02, 11.721], [0.333, 10.022, 11.724], [4.25, 1.851, 12.328], [0.243, 1.85, 12.326], [0.617, 7.495, 12.598], [4.623, 7.494, 12.598], [6.392, 4.328, 13.476], [2.382, 4.327, 13.475], [6.377, 10.56, 13.373], [2.369, 10.559, 13.374], [6.505, 6.928, 14.451], [2.495, 6.926, 14.454], [6.399, 1.052, 14.402], [2.392, 1.049, 14.413], [4.388, 3.109, 14.79], [4.388, 9.252, 14.646], [0.379, 3.107, 14.789], [0.376, 9.253, 14.646], [4.459, 5.655, 15.755], [4.404, 11.804, 15.708], [0.446, 5.654, 15.755], [0.385, 11.806, 15.706], [6.409, 2.651, 16.627], [6.406, 8.714, 16.492], [2.399, 2.656, 16.631], [2.396, 8.714, 16.489], [6.435, 6.182, 17.606], [6.416, 0.139, 17.665], [2.425, 6.181, 17.6], [2.406, 0.137, 17.652], [4.411, 3.96, 17.845], [4.403, 10.004, 17.733], [0.396, 3.96, 17.845], [0.394, 10.005, 17.731], [4.423, 7.483, 18.88], [4.409, 1.398, 18.95], [0.416, 7.484, 18.88], [0.407, 1.398, 18.95], [6.419, 4.494, 19.701], [6.42, 10.416, 19.688], [2.41, 4.491, 19.695], [2.409, 10.423, 19.684], [6.421, 7.026, 20.812], [6.423, 0.938, 20.825], [2.411, 7.024, 20.817], [2.413, 0.947, 20.837], [4.415, 3.179, 20.944], [4.414, 9.159, 20.99], [0.406, 3.179, 20.944], [0.41, 9.158, 20.991], [4.416, 5.714, 22.017], [4.411, 11.663, 22.071], [0.408, 5.714, 22.017], [0.414, 11.662, 22.07], [6.423, 2.736, 22.845], [6.422, 8.765, 22.932], [2.412, 2.749, 22.853], [2.412, 8.76, 22.936], [6.419, 6.168, 23.869], [6.424, 0.168, 23.843], [2.409, 6.161, 23.892], [2.414, 0.194, 23.871]]}}], "notes_on_the_results": {"notes": ["the search could add or remove atoms at the chemical potentials given, as if from a reservoir, and the interface energy includes what that gained; had the two crystals been their only source, with pure elements left over, the same cells would give 1.28 J/m², or less if those elements reacted in turn", "the calculated gap is 0.2 to 0.4 eV narrower than the measured one"]}, "run_times": ["structure search with the learned potential PET-MAD, 4 runs (145 to 190 atoms): 580 to 938 s each on 16 vCPUs (AMD EPYC).", "r²SCAN relaxation in our DFT code, 3 runs (145 to 169 atoms): 175 to 388 s each on 16 vCPUs (AMD EPYC).", "r²SCAN single point in our DFT code (169 atoms): 376 s on 60 vCPUs (AMD EPYC).", "r²SCAN single point in our DFT code, 3 runs (145 to 190 atoms): 148 to 261 s each on 60 vCPUs (AMD EPYC).", "r²SCAN relaxation in our DFT code (190 atoms): 166 s on 60 vCPUs (AMD EPYC)."]}